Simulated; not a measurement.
{"series": "Permittivity and gap: anatase TiO₂ with n times 1 Sc for Ti and 1 interstitial Li, in the lowest arrangement found, stress-free", "what_changes": "the share", "about": "These values are gathered from the members' own records, and the series may have further members that aren't given here. A pair of members is compared in the methods that have both. The methods disagree on it if two put it in opposite orders, each by more than any stated margin, and it's otherwise too close to tell if one is within that margin. Signs are counted likewise. A percentage is null where the mean size is within the margin. Agreement between methods doesn't show that they're right.", "quantities": [{"quantity": "1000 over the mean static permittivity", "methods_and_checks": [{"for": ["n = 0"], "about": "DFT in VASP at 0 K, in small ordered cells, from structures that the learned potential PET-MAD proposed. Each functional has its own relaxations. A ferroelectric cell's permittivity is that of one frozen domain. So a dopant or strain that makes it more polar can lower it here, and yet raise it at room temperature, by bringing the Curie point nearer. No such permittivity has a check against measurements. Of the checks against measurements that bear on such cells, r²SCAN+rVV10 passed 1 and missed 2, as the members' records say."}, {"for": ["n = 1 in 16 formula units, Ti₁₅ScLiO₃₂", "n = 1 in 8 formula units, Ti₇ScLiO₁₆", "n = 2 in 8 formula units, Ti₆Sc₂Li₂O₁₆"], "about": "DFT in VASP at 0 K, in small ordered cells, from structures that the learned potential PET-MAD proposed. Each functional has its own relaxations. A ferroelectric cell's permittivity is that of one frozen domain. So a dopant or strain that makes it more polar can lower it here, and yet raise it at room temperature, by bringing the Curie point nearer. No such permittivity has a check against measurements. Of the checks against measurements that bear on such cells, r²SCAN+rVV10 passed 1 and missed 3, as the members' records say. It missed the check of changes with doping and alloying. A doped cell is one arrangement in one shape of cell, either of which can decide the sign of a change."}], "members": [{"member": "n = 0", "PBEsol": 19.3, "LDA": 22.4}, {"member": "n = 1 in 16 formula units, Ti₁₅ScLiO₃₂", "note": "By formal charges, its ions' shifts give a polarisation in µC/cm² of 1 in r²SCAN+rVV10, 0.9 in PBEsol and 1.1 in the LDA. Its own record lists a doubt.", "PBEsol": 12.9, "LDA": 19.6}, {"member": "n = 1 in 8 formula units, Ti₇ScLiO₁₆", "note": "By formal charges, its ions' shifts give a polarisation in µC/cm² of 2.9 in r²SCAN+rVV10, 3.6 in PBEsol and 2.4 in the LDA. Its own record lists a doubt.", "PBEsol": 13.7, "LDA": 10.0}, {"member": "n = 2 in 8 formula units, Ti₆Sc₂Li₂O₁₆", "note": "As the cell repeats, its added Sc and Li atoms form endless rows of sites under 4 Å apart. Its own record lists a doubt.", "PBEsol": 20.0, "LDA": 16.6}], "agreement": {"margin": 0.4, "all methods": {"on_each_member's_sign": {"agree": 4, "disagree": 0}, "on_each_pair's_order": {"agree": 3, "disagree": 3}}}}, {"quantity": "the permittivity between fields of ±1 MV/cm along the most polarisable axis", "methods_and_checks": [{"for": ["n = 0"], "about": "DFT in VASP at 0 K, in small ordered cells, from structures that the learned potential PET-MAD proposed. Each functional has its own relaxations. Of the checks against measurements that bear on such cells, r²SCAN+rVV10 passed none and missed 1, as the members' records say."}, {"for": ["n = 1 in 16 formula units, Ti₁₅ScLiO₃₂", "n = 1 in 8 formula units, Ti₇ScLiO₁₆", "n = 2 in 8 formula units, Ti₆Sc₂Li₂O₁₆"], "about": "DFT in VASP at 0 K, in small ordered cells, from structures that the learned potential PET-MAD proposed. Each functional has its own relaxations. Of the checks against measurements that bear on such cells, r²SCAN+rVV10 passed none and missed 1, as the members' records say. A doped cell is one arrangement in one shape of cell, either of which can decide the sign of a change."}], "members": [{"member": "n = 0", "PBEsol": 62.6, "LDA": 53.1}, {"member": "n = 1 in 16 formula units, Ti₁₅ScLiO₃₂", "note": "Its own record lists a doubt.", "PBEsol": 80.2, "LDA": 61.9}, {"member": "n = 1 in 8 formula units, Ti₇ScLiO₁₆", "note": "The field switches it in PBEsol. Its own record lists a doubt.", "PBEsol": 113.0, "LDA": 84.5}, {"member": "n = 2 in 8 formula units, Ti₆Sc₂Li₂O₁₆", "note": "As the cell repeats, its added Sc and Li atoms form endless rows of sites under 4 Å apart. The field switches it in PBEsol. Its own record lists a doubt.", "PBEsol": 138.0, "LDA": 92.3}], "agreement": {"margin": 2.8, "all methods": {"on_each_member's_sign": {"agree": 4, "disagree": 0}, "on_each_pair's_order": {"agree": 6, "disagree": 0}}}}, {"quantity": "the gap, in eV", "methods_and_checks": [{"for": ["n = 0"], "about": "DFT in VASP at 0 K, in small ordered cells, from structures that the learned potential PET-MAD proposed. Each functional has its own relaxations, but for the hybrids and any G₀W₀, which are on the r²SCAN+rVV10 structures. Of the checks against measurements that bear on such cells, HSE06 passed 1 and missed none, as the members' records say."}, {"for": ["n = 1 in 16 formula units, Ti₁₅ScLiO₃₂", "n = 1 in 8 formula units, Ti₇ScLiO₁₆", "n = 2 in 8 formula units, Ti₆Sc₂Li₂O₁₆"], "about": "DFT in VASP at 0 K, in small ordered cells, from structures that the learned potential PET-MAD proposed. Each functional has its own relaxations, but for the hybrids and any G₀W₀, which are on the r²SCAN+rVV10 structures. Of the checks against measurements that bear on such cells, HSE06 passed 1 and missed none, as the members' records say. A doped cell is one arrangement in one shape of cell, either of which can decide the sign of a change."}], "members": [{"member": "n = 0", "PBEsol": 2.14, "LDA": 2.11, "HSE06": 3.69, "dielectric-dependent hybrid": 3.5, "G₀W₀": 3.91}, {"member": "n = 1 in 16 formula units, Ti₁₅ScLiO₃₂", "note": "Its own record lists a doubt.", "PBEsol": 2.07, "LDA": 2.04, "HSE06": 3.61, "dielectric-dependent hybrid": 3.48}, {"member": "n = 1 in 8 formula units, Ti₇ScLiO₁₆", "note": "Its own record lists a doubt.", "PBEsol": 1.85, "LDA": 1.78, "HSE06": 3.35, "dielectric-dependent hybrid": 3.27}, {"member": "n = 2 in 8 formula units, Ti₆Sc₂Li₂O₁₆", "note": "As the cell repeats, its added Sc and Li atoms form endless rows of sites under 4 Å apart. Its own record lists a doubt.", "PBEsol": 2.15, "LDA": 2.01, "HSE06": 3.63, "dielectric-dependent hybrid": 3.71}], "agreement": {"margin": 0.02, "all methods": {"on_each_member's_sign": {"agree": 4, "disagree": 0}, "on_each_pair's_order": {"agree": 3, "disagree": 2, "too_close_to_tell": 1}}}}]}